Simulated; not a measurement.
{"formula": "BaLaAuTe2S", "space_group": "Cmcm", "property": "effective masses", "method": {"name": "r²SCAN+rVV10 without spin–orbit coupling or phonons, as the bare bands' conductivity masses, averaged over each edge's carriers at 300 K", "program": "The DFT code and BoltzTraP2 26.3.1", "known_error": "In our tests against HSE06 with spin–orbit coupling, r²SCAN's mean masses were 8% off for the electrons of 12 semiconductors and 13% off for the holes of nine, which were mostly too light."}, "notes": ["A carrier's mass is the harmonic mean over directions.", "The distance to the next band is the least at one k-point, among the states within 0.1 eV of the edge.", "Spin–orbit coupling on its heavy atoms can change the masses markedly.", "Coordinates of k are in the reciprocal axes of the conventional cell.", "The remaining notes are on the crystal's structure and ground state.", "Without spin–orbit coupling, a narrow gap in r²SCAN+rVV10 of a compound of Sb, Te, Hg or Tl can be too wide as well as too narrow."], "values": {"electron_mass_mₑ": 0.5, "electron_masses_by_direction_mₑ": {"along a": 0.33, "along c": 0.67, "along b": 0.69}, "electron_density_of_states_mass_mₑ": 0.66, "effective_density_of_conduction_states_at_300_K_per_cm3": 1.3e+19, "conduction_bottom_at": "zone-boundary point k = (0, 1, 0)", "distance_to_the_next_conduction_band_eV": 0.0, "hole_mass_mₑ": 0.53, "hole_masses_by_direction_mₑ": {"along a": 0.29, "along b": 0.56, "along c": 2.0}, "hole_density_of_states_mass_mₑ": 0.65, "effective_density_of_valence_states_at_300_K_per_cm3": 1.3e+19, "valence_top_at": "Γ", "distance_to_the_next_valence_band_eV": 0.06}, "structure": {"cell": {"a": 4.458, "b": 14.866, "c": 10.985}, "sites": [["Ba", "4c", 0, 0.2761, 0.25], ["La", "4a", 0, 0, 0], ["Au", "4c", 0, 0.5256, 0.25], ["Te", "8f", 0, 0.3507, 0.5624], ["S", "4c", 0, 0.931, 0.25]], "relaxed_in": "r²SCAN+rVV10", "starting_structure": "a calculated one from the Open Quantum Materials Database"}, "ground_state": {"method": "r²SCAN+rVV10", "program": "dft", "energy_above_hull_meV_per_atom": 52, "magnetic_order": "none"}, "run_times": {"this_property": ["r²SCAN+rVV10 single point with band energies, 6 runs (12 atoms, 45 k-points): from 11 s (bands at 40 k-points) to 28 s (bands at 320 k-points) on 16 vCPUs (AMD EPYC), summing to 2.1 min.", "BoltzTraP2, band interpolation and Boltzmann transport (12 atoms, 7 bands, 588 irreducible k-points): 15 s on 4 vCPUs (Intel Xeon).", "Together these used 35 vCPU-minutes."]}}